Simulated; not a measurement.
{"formula": "ScCo4Al3", "space_group": "P4/mmm", "property": "electric field gradients and quadrupole couplings", "method": {"name": "r²SCAN", "program": "dft", "known_error": "In our tests on 74 crystals, none a known magnet or with a U, 83 quadrupole couplings lay typically 10% from the measured ones, but small ones can be far off, and in four salts with nearly degenerate d orbitals Fe's Mössbauer splittings were mostly 1.6 to 3 times too large."}, "notes": ["The gradients are for atoms at rest. Vzz is the tensor's principal value of largest size. A coupling is the size of eQVzz/h, for the isotope's tabulated quadrupole moment Q (Stone, IAEA, INDC(NDS)-0833, 2021). A site's number counts its element's sites in the structure's order.", "The gradients are those of the magnetic state, whose order, uneven filling of the orbitals or slight distortion can give a site a gradient or an asymmetry that the structure's symmetry forbids. Where it makes a site's atoms differ, the largest is given. An NQR line leaves out the hyperfine field of that order, which would split it.", "The remaining notes are on the crystal's structure and ground state.", "r²SCAN puts the magnetic metals Cr, Fe and Co too low in energy beside many of their compounds, so one that has been made can seem unstable, most of all where that element is among its competing phases.", "r²SCAN can give a metal moments that are too large, or that the real one lacks, and can choose the wrong order."], "caution": "Some of these results are doubtful; see the notes after them.", "structure": {"cell": {"a": 4.126, "c": 5.802}, "sites": [["Sc", "1a", 0, 0, 0], ["Co", "4i", 0, 0.5, 0.2636], ["Al", "1b", 0, 0, 0.5], ["Al", "1c", 0.5, 0.5, 0], ["Al", "1d", 0.5, 0.5, 0.5]], "relaxed_in": "r²SCAN", "starting_structure": "a calculated one from the Alexandria database"}, "values": {"sites": {"Sc": {"Vzz_1e21_V_per_m2": 0.26, "asymmetry": 0.52, "isotope": "45Sc", "quadrupole_coupling_size_MHz": 1.37, "highest_NQR_line_MHz": 0.285}, "Co": {"Vzz_1e21_V_per_m2": 1.25, "asymmetry": 0.29, "isotope": "59Co", "quadrupole_coupling_size_MHz": 12.7, "highest_NQR_line_MHz": 2.69}, "Al1": {"Vzz_1e21_V_per_m2": -1.21, "asymmetry": 0.23, "Vzz_axis": "along c", "isotope": "27Al", "quadrupole_coupling_size_MHz": 4.29, "highest_NQR_line_MHz": 1.27}, "Al2": {"Vzz_1e21_V_per_m2": 1.31, "asymmetry": 0.24, "Vzz_axis": "along c", "isotope": "27Al", "quadrupole_coupling_size_MHz": 4.64, "highest_NQR_line_MHz": 1.38}, "Al3": {"Vzz_1e21_V_per_m2": 0.38, "asymmetry": 0.77, "Vzz_axis": "along c", "isotope": "27Al", "quadrupole_coupling_size_MHz": 1.34, "highest_NQR_line_MHz": 0.368}}}, "ground_state": {"method": "r²SCAN", "program": "dft", "energy_above_hull_meV_per_atom": 16, "magnetic_order": "antiferromagnetic"}, "notes_on_the_results": {"notes": ["By Löwdin's projections, Al1's p orbital along the axis of Vzz holds 0.94 electrons, and the two across it 0.80 each on average; Al2's p orbital along the axis of Vzz holds 0.76 electrons, and the two across it 0.91 each on average; Al3's p orbital along the axis of Vzz holds 0.80 electrons, and the two across it 0.82 each on average. These counts move charge from anions to cations, so they compare only between sites with like neighbours, and to about 0.03 electron. In our tests an imbalance of under 0.2 electron followed the gradient poorly.", "At Sc and Co, a coarser mesh of k-points may change the gradient by up to a quarter, or by 0.04 × 10²¹ V/m² where it is small.", "The remaining notes are on the crystal's structure and ground state.", "In its magnetic order, a distortion strains the crystal by up to 1.3%, which is averaged out in the structure that is given."]}, "run_times": {"this_property": ["r²SCAN single point with electric field gradients, 2 runs (16 atoms, spin-polarised): 42 s (432 k-points) and 66 s (972 k-points) on 16 vCPUs (AMD EPYC).", "r²SCAN single point (16 atoms, 432 k-points, spin-polarised): 50 s on 16 vCPUs (AMD EPYC).", "Together these used 42 vCPU-minutes."]}}